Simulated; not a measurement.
{"formula": "PrFe2Si2", "space_group": "I4/mmm", "property": "electric field gradients and quadrupole couplings", "method": {"name": "r²SCAN", "program": "our DFT code", "known_error": "In our tests on 74 crystals, none a known magnet or with a U, 83 quadrupole couplings lay typically 10% from the measured ones, but small ones can be far off, and in four salts with nearly degenerate d orbitals Fe's Mössbauer splittings were mostly 1.6 to 3 times too large."}, "notes": ["The gradients are for atoms at rest. Vzz is the tensor's principal value of largest size.", "The gradients are those of the magnetic state, whose order, uneven filling of the orbitals or slight distortion can give a site a gradient or an asymmetry that the structure's symmetry forbids. Where it makes a site's atoms differ, the largest is given.", "In our tests on five metals of lanthanides with 4f in the core, each relaxed in both codes, our DFT code's and VASP's gradients at atoms other than the lanthanide and Pt differed by up to a quarter, and small ones and their asymmetries by more.", "The remaining notes are on the crystal's structure and ground state.", "Pr is calculated as trivalent, with its 4f electrons held in the core, so their moment and levels are left out. Its PAW file is pslibrary's, regenerated with an added f projector that was set by agreement with VASP.", "r²SCAN puts the magnetic metals Cr, Fe and Co too low in energy beside many of their compounds, so one that has been made can seem unstable, most of all where that element is among its competing phases.", "r²SCAN can give a metal moments that are too large, or that the real one lacks, and can choose the wrong order."], "caution": "Some of these results are doubtful; see the notes after them.", "values": {"sites": {"Pr": {"Vzz_1e21_V_per_m2": null}, "Fe": {"Vzz_1e21_V_per_m2": -1.66, "asymmetry": 0.0, "Vzz_axis": "along c"}, "Si": {"Vzz_1e21_V_per_m2": 2.37, "asymmetry": 0.0}}}, "structure": {"cell": {"a": 3.986, "c": 10.545}, "sites": [["Pr", "2a", 0, 0, 0], ["Fe", "4d", 0, 0.5, 0.25], ["Si", "4e", 0, 0, 0.3811]], "relaxed_in": "r²SCAN", "starting_structure": "a measured one from the Crystallography Open Database"}, "ground_state": {"method": "r²SCAN", "program": "our DFT code", "energy_above_hull_meV_per_atom": 9, "magnetic_order_without_4f_moments": "ferromagnetic"}, "notes_on_the_results": {"notes": ["In 10²¹ V/m², Vzz comes out as −3.06 (asymmetry 0.00) at Pr. That isn't given as a value, since the 4f electrons are frozen as a round shell, which leaves out their own gradient.", "By Löwdin's projections, Fe's d orbitals hold 6.73 electrons, and dxy + dx²−y² − (dxz + dyz)/2 − dz² is −0.09, with z along the axis of Vzz. These counts move charge from anions to cations, so they compare only between sites with like neighbours, and to about 0.03 electron. A positive imbalance makes Vzz more positive, but uneven p orbitals, which aren't counted, often outweigh it.", "At Si, a coarser mesh of k-points may change the gradient by up to a quarter, or by 0.04 × 10²¹ V/m² where it is small."]}, "run_times": {"this_property": ["Our DFT code, r²SCAN single point with electric field gradients (5 atoms, 5,400 k-points, spin-polarised): 24 s on 16 vCPUs (AMD EPYC).", "Our DFT code, r²SCAN single point with electric field gradients (5 atoms, 2,304 k-points, spin-polarised): 38 s on 4 vCPUs (AMD EPYC).", "Our DFT code, r²SCAN single point (5 atoms, 1,125 k-points, spin-polarised): 31 s on 4 vCPUs (AMD EPYC).", "Together these used 11 vCPU-minutes."]}}